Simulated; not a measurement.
{"formula": "C4H10Cl2N2NiO2", "space_group": "P2_1/c", "property": "band gap", "method": {"name": "HSE06, without phonons or spin–orbit coupling", "program": "dft", "known_error": "In our tests on 44 magnetic insulators of 3d metals, HSE06 missed the measured gap, mostly an edge of absorption, by 0.7 eV on average, and was usually too wide."}, "notes": ["The least direct gap is taken within one spin.", "Excitations within a partly filled d shell can absorb light far below this gap.", "Coordinates of k are in the reciprocal axes of the conventional cell.", "The remaining notes are on the crystal's structure and ground state.", "r²SCAN+rVV10 can choose the wrong magnetic order, or give one to a crystal that really has none."], "caution": "The crystal's structure or ground state is in some doubt; see the notes after the results.", "structure": {"cell": {"a": 7.498, "b": 7.75, "c": 8.033, "beta": 97.12}, "sites": [["N", "4e", 0.2172, 0.1506, 0.0754], ["H", "4e", 0.0401, 0.5953, 0.8214], ["H", "4e", 0.0755, 0.574, 0.194], ["H", "4e", 0.4089, -0.0058, 0.6354], ["H", "4e", 0.4224, 0.6548, 0.8055], ["H", "4e", 0.4209, 0.0947, 0.8344], ["Ni", "2a", 0, 0, 0], ["C", "4e", 0.316, 0.2455, 0.6328], ["C", "4e", 0.4394, 0.115, 0.7033], ["O", "4e", 0.045, 0.0285, 0.7557], ["Cl", "4e", 0.1863, 0.7465, 0.0158]], "relaxed_in": "r²SCAN+rVV10", "starting_structure": "a measured one from the Crystallography Open Database"}, "values": {"band_gap_eV": 5.15, "gap_type": "between opposite spins", "valence_top_at": "zone-boundary point k = (0.5, 0, 0)", "conduction_bottom_at": "zone-boundary point k = (0.5, 0, 0)", "least_direct_gap_eV": 5.37, "least_direct_gap_at": "zone-boundary point k = (0.5, 0, 0)"}, "ground_state": {"method": "r²SCAN+rVV10", "program": "dft", "energy_above_hull_meV_per_atom": 186, "band_gap_eV": 3.09, "magnetic_order": "ferromagnetic", "kind_of_order_is_decided_in_this_method": false}, "notes_on_the_results": {"notes": ["The valence top is in the majority spin, and the conduction bottom in the other.", "The remaining notes are on the crystal's structure and ground state.", "The magnetic order is undecided, since the lowest states are too close to rank with confidence.", "The gap depends on the order: in r²SCAN+rVV10 and on the same k-points, another state, with opposed spins and no net moment, has a gap that is 0.05 eV wider."]}, "run_times": {"this_property": ["HSE06 single point with band energies (42 atoms, 12 k-points, bands at 6 k-points, spin-polarised): 30 s on 16 vCPUs (AMD EPYC)."]}}